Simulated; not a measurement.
{"film": "amorphous InGaZnO₄ of low density (4.75 g/cm³)", "defect": "one added H", "method": "Plane-wave PAW DFT in VASP 6.6.1, with the potentials In_d, Ga_d_GW, Zn, O and H, at 450 eV, in a periodic amorphous cell of about 72 metal atoms, made self-consistent at the one k-point (¼, ¼, ¼). Each run begins with a rough one in PBEsol, which in a charged cell gives a BRMIX warning, as it starts from neutral atoms. Every run is a single point at a structure that r²SCAN relaxed in our DFT code, in a cell that a learned potential had quenched. A defect's structure is a minimum from a search about one site. It needn't be the lowest there, nor its charge the stable one. The cell has one defect for about 100 O, and a uniform background cancels any charge. Its O are matched to the perfect film's by the least movement, which also names any vacant site, and a distance from the defect is from the nearest of that site and its H. r²SCAN and LAK are meta-GGAs, and HSE06 is a screened hybrid. A quadrupole coupling, as NMR sees it, is C_Q = eQV_zz/h, where V_zz is the largest principal value in size of the electric field gradient at the nucleus, with the atoms at rest and no spin. η is that tensor's asymmetry, from 0 to 1, and near 1 the sign of C_Q means little. Q is 2.85783 for ²H, −25.58 for ¹⁷O, 772 for ¹¹⁵In, 107 for ⁷¹Ga and 122 for ⁶⁷Zn, in mb (Pyykkö, Mol. Phys. 116, 1328, 2018), the last good to 8%. The cores are frozen, so their polarisation is left out. The atoms described are any H, any hydroxyl's O, the nearest metal to any H on metal and, where electrons are trapped, the nearby metal or pair of metals whose spheres gain most s electrons in r²SCAN. Beside an H, those must also match the metals that hold the electrons in our DFT code. If that leaves no O or no metal, the most changed one is added, which is that within 4 Å whose 1s level the defect moves most, up or down. In, Ga and Zn count as bonded to O within 2.65, 2.35 and 2.5 Å, and to H within 2.45, 2.2 and 2.25, and H to O within 1.3.", "film's_making": "The film is modelled by 8 cubic, periodic and stoichiometric cells of 168 atoms, with no surface and no hydrogen of their own. A learned potential cooled each from a melt, at 10 K/ps from 1,900 to 700 K, in a swollen box that it then released, which left it less dense, with wider voids. r²SCAN relaxed the cells to zero pressure, though a cube keeps a shear stress of about 1 GPa, and aged them: it put a vacancy (neutral, and +2) or a proton at each O, or a hydride beside each metal atom, relaxed, undid that and relaxed again, and kept any form that was over 0.04 eV lower with no O–O or metal–metal bond. A wider search can still find lower ones. A sputtered or ALD film isn't made so, and its structure may differ.", "known_errors": "Against PySCF's r²SCAN with all electrons in 11 small molecules, the gradients at In, Ga and Zn were on average 10 to 12% too small with the usual potentials, and 2 to 4% with semicore ones, which free the next s and p shells. With either they were about 4% too small at O, and 3% too large at H. In four cells of amorphous InGaZnO₄, semicore potentials raised In's by 10%, Ga's by 9% and Zn's by 4%. No value here is corrected for that. In five defects' cells with the usual potentials, a cutoff of 600 eV or four k-points moved an element's in r²SCAN by under 1% on average. No larger cell was tried, and no second code has repeated a film.", "lab_check": "Against seven measured couplings of Zn, Ga and O in crystalline oxides and hydroxides, r²SCAN's median miss was 20%, which misses our bar of 15%, LAK's 20% and HSE06's 18%. r²SCAN's were 20 to 26% too small at three Ga, 43% at the one Zn, and up to 17% too large at three O. With semicore potentials, which we tried afterwards, its median miss was 18%. We found none at In or H, or in a film.", "series": "Quadrupole couplings: added H atoms in amorphous InGaZnO₄ of low density (4.75 g/cm³)", "cell": {"name": "cell 4, site 78", "atoms_with_no_defect": "In24 Ga24 Zn24 O96", "side_Å": 13.71, "film's_density_g/cm³": 4.75}, "charge": "+1", "hydrogen_is": "a hydroxyl", "atoms_within_4_Å_of_the_defect_or_described_below,_by_their_numbers_in_this_cell,_xyz_in_Å": "H 168: 0.00 0.00 0.00; O 78: 0.21 -0.57 0.75; Ga 33: 1.66 -1.76 0.14; O 122: -1.88 -1.67 -0.70; In 6: -1.81 -1.30 1.36; Zn 59: 1.80 0.50 2.04; O 140: 2.10 2.08 0.29; O 81: 1.68 -1.85 -1.66; O 77: 2.90 -0.56 0.83; O 157: -0.98 2.87 0.70; Ga 46: -1.91 2.46 -0.80; O 136: 0.41 1.52 2.84; Zn 68: 0.70 3.20 -0.44; Ga 36: 3.20 0.77 -0.42; Ga 38: -1.27 2.04 2.32; O 117: -2.30 0.44 2.38; O 88: -3.11 1.10 -0.70; O 131: -0.48 2.73 -1.94; Zn 52: -2.83 -0.44 -1.83; O 144: 1.30 -3.26 1.07; Ga 32: 2.03 -0.64 -3.13; O 92: -1.88 0.38 -3.50", "nuclei": [{"nucleus": "²H of atom 168", "is": "a hydroxyl's H", "neighbours_(and_how_many_O_each_metal_has)": "nearest O at 0.966 and 2.61 Å; its O has Ga at 1.97 Å (4 O), In at 2.24 Å (5 O), Zn at 2.31 Å (5 O)", "C_Q_MHz": {"r²SCAN": 0.306, "LAK": 0.307, "HSE06": 0.308}, "η": {"r²SCAN": 0.06, "LAK": 0.07, "HSE06": 0.06}}, {"nucleus": "¹⁷O of atom 78", "is": "a hydroxyl's O", "neighbours_(and_how_many_O_each_metal_has)": "Ga at 1.97 Å (4 O), In at 2.24 Å (5 O), Zn at 2.31 Å (5 O); H at 0.966 Å", "from_the_defect_Å": 0.97, "in_the_perfect_film": "Ga at 1.85 Å (4 O), Zn at 1.99 Å (4 O), In at 2.07 Å (5 O)", "moved_from_there_Å": 0.24, "in_the_perfect_film_in_r²SCAN": {"C_Q_MHz": 3.8, "η": 0.72}, "C_Q_MHz": {"r²SCAN": -7.16, "LAK": -7.49, "HSE06": -7.1}, "η": {"r²SCAN": 0.61, "LAK": 0.55, "HSE06": 0.63}}, {"nucleus": "⁷¹Ga of atom 33", "is": "the most changed metal within 4 Å", "neighbours": "O at 1.80, 1.80, 1.86 and 1.97 Å; nearest metal Zn at 2.96 Å", "from_the_defect_Å": 2.42, "in_the_perfect_film": "O at 1.83, 1.84, 1.85 and 1.89 Å; nearest metal Zn at 2.80 Å", "moved_from_there_Å": 0.13, "in_the_perfect_film_in_r²SCAN": {"C_Q_MHz": 15.0, "η": 0.55}, "C_Q_MHz": {"r²SCAN": 27.1, "LAK": 27.4, "HSE06": 28.5}, "η": {"r²SCAN": 0.42, "LAK": 0.42, "HSE06": 0.42}}], "other_atoms_within_4_Å": {"columns": "the atom (and its neighbours), its distance from the defect in Å, C_Q in MHz in the perfect film in r²SCAN, the same here in r²SCAN, LAK and HSE06, and η here in r²SCAN", "rows": ["O 122 (InGaZn) 2.61 5.04 4.98 4.60 5.17 0.47", "In 6 (5 O) 2.62 209 199 196 210 0.60", "Zn 59 (5 O, was 4 O) 2.77 46.3 43.2 43.9 43.5 0.60", "O 140 (InGaZn2, was InGaZn) 2.97 3.06 2.57 2.38 2.68 0.64", "O 81 (Ga2Zn) 3.00 5.17 4.99 -4.58 5.16 0.97", "O 77 (Ga2Zn) 3.07 -3.31 3.69 3.52 3.71 0.66", "O 157 (Ga2Zn) 3.11 4.15 4.04 3.71 4.23 0.68", "Ga 46 (4 O) 3.21 -18.5 -17.4 -17.4 -18.4 0.68", "O 136 (Ga2Zn) 3.24 4.33 4.78 4.47 4.96 0.49", "Zn 68 (4 O) 3.31 21.2 20.4 20.8 20.8 0.78", "Ga 36 (4 O) 3.32 32.2 29.7 29.6 30.8 0.50", "Ga 38 (4 O) 3.34 15.9 16.5 16.7 16.9 0.72", "O 117 (In2Ga) 3.34 5.68 5.93 5.47 6.15 0.31", "O 88 (InGaZn) 3.37 3.83 3.70 3.44 3.84 0.74", "O 131 (InGaZn) 3.38 5.32 5.23 4.80 5.43 0.27", "Zn 52 (4 O) 3.40 16.1 13.5 13.6 14.0 0.66", "O 144 (Ga2Zn) 3.67 -4.66 -5.09 -4.75 -5.29 0.72", "Ga 32 (5 O) 3.78 -8.2 -7.0 -7.1 -7.5 0.77", "O 92 (InGaZn2) 3.99 1.93 1.91 1.74 2.04 0.62"]}, "run_times": ["r²SCAN ground state, with core levels and field gradients, in VASP, 2 runs (168 to 169 atoms): 566 to 1,044 s each on 16 vCPUs (AMD EPYC, Intel Xeon).", "LAK ground state, with core levels and field gradients, in VASP (169 atoms): 1,089 s on 16 vCPUs (AMD EPYC).", "HSE06 ground state, with core levels and field gradients, in VASP (169 atoms): 3,745 s on 16 vCPUs (AMD EPYC)."]}